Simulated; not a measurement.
{"formula": "BaTiO3", "space_group": "P4mm", "property": "a dopant's or impurity's charge states, levels and formation energy", "of": {"defect": "La on Ti's site"}, "series": ["Guests on Ti's site in BaTiO3 (P4mm)", "La on Ti's site in different crystals"], "results": {"r²SCAN": {"method": {"name": "r²SCAN supercell at one k-point, searched from several starting structures in PBEsol, corrected for its size, and set against HSE06's band edges, with the energies of the states that are stable or nearly so from a larger supercell of 130 atoms", "program": "VASP 6.6.1 for the supercells and the alignment of the band edges, and our DFT code for the host's permittivities, gap in HSE06 and competing phases, with our own scripts for the search, the relaxations and the size correction", "known_error": "As it's run here, 23 levels of single acceptors were 0.20 eV from measured ones on average, or 48% of their mean depth, and mostly too deep. It gave no value for 1 more, which may be the harder ones. The tests of the method as it's run here weren't blind: the calculation, and our rules for which values count, were refined after results on those cases had been seen, though nothing was fitted to them. With earlier builds and no larger supercell, a blind test missed our pass mark on 15 acceptors, whose depths were 0.20 eV from measured ones on average (75% of the mean depth), and mostly too large. Formation energies were checked only for 8 interstitial 3d metals in Si, and were 0.43 eV (16%) from measured ones on average, and mostly too low.", "formation_energies": "They are VASP's, all raised by 0.08 eV, which is our DFT code's difference from it on single points at a charge of −1, each with its own elements. That is because VASP's PAW files here are lighter. At a charge of +1 the shifted energy still lies about 0.15 eV above our DFT code's."}, "values": {"host_band_gap_in_HSE06_eV": 3.31, "stable_charges": [1, -1], "transition_levels": [{"charges": "+1/-1", "above_valence_band_eV": 0.53, "below_conduction_band_eV": 2.78}], "formation_energy_with_fermi_level_at_valence_band_top_eV": {"+1": 2.09, "-1": 3.15}, "formation_energy_with_fermi_level_in_mid_gap_eV": 1.49, "growth_for_these_energies": {"favours_the_defect": "most", "chemical_potentials_from_elements_at_0_K_eV": {"La": -7.53, "Ti": -8.88}, "in_equilibrium_with": ["O₂ gas at 1000 K and 1 bar", "solid Ba₂TiO₄ from the Materials Project", "solid La₂O₃ from the Materials Project"]}, "further_charges_may_be_stable": true}, "bader_charges": {"method": "Bader's partition of r²SCAN's density in our DFT code, on VASP's structures and spins, in units of e. They are usually much smaller than formal charges.", "by_the_cell's_charge": {"+1": {"guest": 2.06, "atom_that_it_replaces": 2.3, "nearest_neighbours": [{"element": "O", "count": 6, "mean_charge": -1.2, "in_the_perfect_crystal": -1.29}]}, "−1": {"guest": 2.03, "atom_that_it_replaces": 2.3, "nearest_neighbours": [{"element": "O", "count": 6, "mean_charge": -1.29, "in_the_perfect_crystal": -1.29}]}}}, "second_code": {"method": "Our DFT code repeated the stable states in r²SCAN as single points on VASP's structures and spins, with its own PAW files and its own energies of the elements. It then searched each for a lower electronic state, with the spin free and the atoms held. The structures, the band edges, any change in a larger supercell and any hydrogen-like estimate are taken from the first calculation, so those aren't checked.", "levels_above_valence_band": {"(+1/−1)": {"VASP_eV": 0.53, "dft_eV": 0.6, "difference_as_percent_of_the_gap": 2.2}}, "formation_energy_from_the_elements_in_mid_gap": {"VASP_eV": 2.76, "dft_eV": 2.84, "difference_as_percent": 2.9}, "search_by_charge": {"+1": "It found no state more than 0.05 eV lower.", "−1": "It found no state more than 0.05 eV lower."}}}, "HSE06": {"method": {"name": "HSE06 supercell at one k-point, with the atoms relaxed from where r²SCAN left them after a search in PBEsol, and corrected for its size, with r²SCAN's changes of energy in a larger supercell of 130 atoms", "program": "Our DFT code, after the semilocal runs in VASP 6.6.1, with our own scripts for the search, the relaxations and the size correction", "known_error": "As it's run here, 22 levels of single acceptors were 0.12 eV from measured ones on average, or 29% of their mean depth. It gave no value for 2 more, which may be the harder ones. The tests of the method as it's run here weren't blind: the calculation, and our rules for which values count, were refined after results on those cases had been seen, though nothing was fitted to them."}, "values": {"host_band_gap_eV": 3.35, "stable_charges": [1, -1], "transition_levels": [{"charges": "+1/-1", "above_valence_band_eV": 0.62, "below_conduction_band_eV": 2.73}], "further_charges_may_be_stable": true}}, "DD-RSH-CAM": {"method": {"name": "DD-RSH-CAM supercell at one k-point, with the atoms relaxed from where r²SCAN left them after a search in PBEsol, and corrected for its size, with r²SCAN's changes of energy in a larger supercell of 130 atoms", "program": "Our DFT code, after the semilocal runs in VASP 6.6.1, with our own scripts for the search, the relaxations and the size correction", "known_error": "As it's run here, 20 levels of single acceptors were 0.53 eV from measured ones on average, or 122% of their mean depth, and mostly too deep. We count that as a miss. It gave no value for 4 more, which may be the harder ones. The tests of the method as it's run here weren't blind: the calculation, and our rules for which values count, were refined after results on those cases had been seen, though nothing was fitted to them."}, "values": {"host_band_gap_eV": 4.31, "stable_charges": [1, -1], "transition_levels": [{"charges": "+1/-1", "above_valence_band_eV": 1.15, "below_conduction_band_eV": 3.17}], "further_charges_may_be_stable": true}}}, "formation_energy_from_the_elements_in_mid_gap": {"about": "The guest comes from its element at 0 K, and any atom that it replaces returns to its own, so no compound limits their chemical potentials. The Fermi level is in the middle of HSE06's gap, and each method has its own lowest charge there. The elements have r²SCAN's structures and magnetic orders in each method, but for weak moments and moves worth under 0.05 eV, and any change that r²SCAN found in a larger supercell is added in each. Unless it's noted otherwise, the r²SCAN and rev-vdW-DF2 values are VASP's, shifted by our DFT code's difference from it on single points in r²SCAN. The HSE06 value comes from the same code and supercells as its levels, with no dispersion forces. The rev-vdW-DF2 value comes from single points in VASP on r²SCAN's structures and spins, at each charge within 0.5 eV of the lowest in r²SCAN. HSE06's and rev-vdW-DF2's formation energies haven't been checked against measurements. HSE06's value rests on elemental La and Ti, and a hybrid is poorly suited to a metal with partly filled d bands.", "r²SCAN": {"program": "VASP, shifted towards our DFT code", "charge": -1, "energy_eV": 2.84}, "HSE06": {"program": "our DFT code", "charge": -1, "energy_eV": 2.52, "by_charge_with_fermi_level_at_valence_band_top_eV": {"+1": 2.96, "−1": 4.2}}, "rev-vdW-DF2": {"program": "VASP, shifted towards our DFT code", "charge": -1, "energy_eV": 2.81}, "agreement": {"on_the_sign": "they agree", "spread_eV": 0.32, "spread_as_percent_of_the_mean_size": 12}}, "explaining_quantities": {"about": "These are for the first supercell, and the charges that came out stable, except those whose energy is only an estimate. Each functional relaxes from the last one's structure, and stops once it's predicted to gain under 8 meV more (16 in r²SCAN, after its first step), so distances may be a few hundredths of an Å off its own minimum, or still the last one's. One k-point can split bonds that should be equal, by as much as 6% for a soft centre in a narrow gap, and so a splitting of that size doesn't show a real distortion. A guest's move off its site may be false too. Orbitals are Kohn–Sham ones at the supercell's one k-point, which misses the band edges, and count from that functional's own valence-band top with no correction for the cell's charge, so they aren't transition levels. The nearest atoms needn't all be bonded.", "host_band_edges_on_r²SCAN's_structure_with_the_mean_potentials_aligned": {"r²SCAN": {"valence_band_top_eV": 0.0, "conduction_band_bottom_eV": 2.18}, "HSE06": {"valence_band_top_eV": -0.72, "conduction_band_bottom_eV": 2.58}}, "r²SCAN": {"moments_and_shares": "within VASP's atomic spheres", "nearest_atoms_of_the_replaced_atom_Å": {"O": [1.85, 1.99, 1.99, 1.99, 2.0, 2.27]}, "by_charge": {"+1": {"nearest_atoms_Å": {"O": [2.23, 2.24, 2.27, 2.34, 2.35, 2.44]}, "guest_off_its_site_Å": 0.26, "largest_move_of_a_host_atom_Å": 1.08, "the_cell's_moment_μB": 0, "highest_filled_orbital": {"eV": -0.28, "percent_on_the_guest": 0}, "lowest_empty_orbital": {"eV": 2.65, "percent_on_the_guest": 1}}, "-1": {"nearest_atoms_Å": {"O": [2.23, 2.27, 2.36]}, "guest_off_its_site_Å": 0.06, "largest_move_of_a_host_atom_Å": 0.37, "the_cell's_moment_μB": 0, "highest_filled_orbital": {"eV": -0.27, "percent_on_the_guest": 0}, "lowest_empty_orbital": {"eV": 2.68, "percent_on_the_guest": 1}}}}, "HSE06": {"moments_and_shares": "Hirshfeld's and Voronoi's, in our DFT code", "nearest_atoms_of_the_replaced_atom_Å": {"O": [1.8, 1.98, 1.99, 2.0, 2.0]}, "by_charge": {"+1": {"nearest_atoms_Å": {"O": [2.27, 2.32, 2.35, 2.43]}, "guest_off_its_site_Å": 0.22, "largest_move_of_a_host_atom_Å": 1.03, "the_cell's_moment_μB": 0, "highest_filled_orbital": {"eV": -0.4, "percent_on_the_guest": 0}, "lowest_empty_orbital": {"eV": 3.96, "percent_on_the_guest": 1}}, "-1": {"nearest_atoms_Å": {"O": [2.24, 2.26, 2.26, 2.26, 2.38]}, "guest_off_its_site_Å": 0.06, "largest_move_of_a_host_atom_Å": 0.39, "the_cell's_moment_μB": 0, "highest_filled_orbital": {"eV": -0.31, "percent_on_the_guest": 0}, "lowest_empty_orbital": {"eV": 3.88, "percent_on_the_guest": 1}}}}, "DD-RSH-CAM": {"moments_and_shares": "Hirshfeld's and Voronoi's, in our DFT code", "nearest_atoms_of_the_replaced_atom_Å": {"O": [1.78, 1.98, 1.99, 2.0, 2.01]}, "by_charge": {"+1": {"nearest_atoms_Å": {"O": [2.26, 2.26, 2.28, 2.3, 2.36, 2.45]}, "guest_off_its_site_Å": 0.17, "largest_move_of_a_host_atom_Å": 0.98, "the_cell's_moment_μB": 0, "highest_filled_orbital": {"eV": -0.4, "percent_on_the_guest": 0}, "lowest_empty_orbital": {"eV": 4.96, "percent_on_the_guest": 1}}, "-1": {"nearest_atoms_Å": {"O": [2.26, 2.26, 2.27, 2.27, 2.38]}, "guest_off_its_site_Å": 0.06, "largest_move_of_a_host_atom_Å": 0.41, "the_cell's_moment_μB": 0, "highest_filled_orbital": {"eV": -0.31, "percent_on_the_guest": 0}, "lowest_empty_orbital": {"eV": 4.87, "percent_on_the_guest": 1}}}}}, "structure": {"host": {"relaxed_in": "r²SCAN", "relaxed_by": "our DFT code", "cell": {"a": 3.972, "c": 4.113}, "sites": [["Ba", "1a", 0, 0, 0], ["Ti", "1b", 0.5, 0.5, 0.4818], ["O", "1b", 0.5, 0.5, 0.0394], ["O", "2c", 0.5, 0, 0.5223]], "starting_structure": "a measured one from the Crystallography Open Database"}, "defect_in_r²SCAN": {"supercell_vectors_Å": [[-3.972, -7.944, -4.113], [3.972, -7.944, 4.113], [-7.944, 3.972, 4.113]], "the_16_nearest_atoms_from_the_guest_by_charge_Å": {"+1": [["O", 0.24, 2.22, 0.12], ["O", 0.24, -2.22, 0.12], ["O", 0.28, 0.0, -2.25], ["O", 2.34, 0.0, 0.06], ["O", 0.22, -0.01, 2.34], ["O", -2.29, 0.0, -0.84], ["Ba", -1.74, 2.1, 2.19], ["Ba", -1.75, -2.11, 2.19], ["Ba", -1.73, 2.12, -2.19], ["Ba", -1.75, -2.15, -2.16], ["Ba", 2.2, -1.96, -2.01], ["Ba", 2.19, -1.99, 2.07], ["Ba", 2.19, 1.99, 2.08], ["Ba", 2.22, 1.97, -2.07], ["O", -3.48, 0.01, -1.75], ["Ti", -3.93, -0.03, 0.28]], "-1": [["O", -2.23, 0.01, 0.18], ["O", 0.03, -2.24, 0.18], ["O", 0.05, 2.24, 0.19], ["O", 2.25, 0.0, 0.16], ["O", 0.03, 0.0, -2.27], ["O", 0.02, 0.0, 2.36], ["Ba", -2.0, 2.0, -2.06], ["Ba", -2.01, -2.0, -2.06], ["Ba", 2.02, -2.0, -2.07], ["Ba", 2.02, 2.0, -2.08], ["Ba", 2.01, -2.0, 2.1], ["Ba", 2.0, 2.0, 2.1], ["Ba", -1.98, 2.01, 2.11], ["Ba", -2.0, -2.01, 2.11], ["Ti", -4.04, 0.0, -0.07], ["Ti", 0.01, -4.05, -0.07]]}}}, "notes": {"on all the methods": ["By its imaginary polar vibration the perfect crystal would distort at 0 K, and these numbers are for the undistorted form.", "Charges from +1 to −1 were calculated, in a supercell of 60 atoms whose images lie 9.8 Å apart. There, at one mean-value k-point, away from Γ, VASP relaxed 25 defect structures with PBEsol, and then, with r²SCAN, the best at each charge that the defect held. A relaxation stops, often at its first step in the second functional, once it is predicted to gain under 4 meV more in the first or 8 meV in the second (16 after its first step), and that gain is counted. One that runs out of steps may have up to 50 meV left. The size correction (after Kumagai and Oba) uses a static permittivity taken as 21 to over 200 by axis. In our DFT code's perturbation theory with r²SCAN a polar vibration is imaginary, at 130i cm⁻¹, so the crystal has no static permittivity of its own, and that vibration is taken as real and very soft. Of the structures in PBEsol, 4 began from random distortions, at a charge of −1. Where PBEsol left other forms near the best there, the lowest few were relaxed in r²SCAN too. Last, at +1, seven in PBEsol began with two of the host's O atoms joined, which led to a lower state at a charge of +1. That stage, with its finds carried to nearby charges, lowered the first supercell's own state by 1.69 eV at +1.", "The search didn't go past a charge of +1, at which two O are bonded to each other. Such a state can often take a further hole, so a higher charge may be stable.", "This La has no valence electron left to give once the defect's charge is −1, so at +1 the further holes are on the host's atoms.", "Only the nearest neighbours are listed, so longer bonds may be left out.", "Every value leaves out spin–orbit coupling, which in r²SCAN hardly changes the host's gap.", "The host was relaxed with its symmetry kept. On a coarser k-mesh that both codes took, VASP's gap with the supercell's PAW files differs from our DFT code's in HSE06 by −0.095 eV (−2.9%), and in DD-RSH-CAM by −0.104 eV (−2.4%). The conduction-band bottom is set by our DFT code's gap, so depths below it from VASP's cells would change by as much against VASP's own.", "DD-RSH-CAM's share of exact exchange comes from the electronic permittivity in r²SCAN, and wasn't made self-consistent. Fitted to the screening in the random-phase approximation on r²SCAN's bands, its inverse range is 1.45 Å⁻¹.", "The search can still miss a lower structure. In 91 settled defects of a random sample, twelve further random starting structures at each charge that they held lowered the least energy at some Fermi level by over 0.1 eV in 11, in r²SCAN's first supercell. The median of those falls was 0.4 eV (17% of the gap), and the largest 1.9 eV. Counting unstable charges too, 27 of 424 states fell by over 0.1 eV. This record's values include no such further random structures.", "To scale any error here, 0.1 eV is 3% of this crystal's gap in HSE06. The tests and other runs of ours that the methods' notes cite mostly used earlier builds of the programs."], "on r²SCAN": ["Aligned by the mean electrostatic potential, HSE06's valence-band top lies 0.73 eV below r²SCAN's, and its conduction-band bottom 0.40 eV above r²SCAN's, whose gap is 2.18 eV with the supercell's settings. Unless it is said below, a deep level stays put while those edges move, so its depth changes by that edge's shift.", "With r²SCAN, VASP also relaxed the states that are stable or nearly so in a larger supercell, of 130 atoms whose images lie 12.6 Å apart, and corrected them likewise. That changed their energies by −0.03 eV at +1, −0.15 eV at 0 with the hole trapped and −0.11 eV at −1. The results include those changes, while the structures and the relaxation that follows a capture are the first cell's. Any other charge takes the change of the nearest one that was repeated without a trapped carrier. Counting from the valence-band top, the first cell alone gave (+1/−1) at 0.57 eV. A still larger cell might move the formation energy by up to as much again, either way.", "The level (+1/−1) takes more than one electron at once (negative U), and there the charge 0 lies 0.12 eV higher with its hole self-trapped (and its self-interaction taken out).", "At a charge of −1, it has 6 O at 2.23 to 2.36 Å, where Ti had 6 O at 1.82 to 2.29 Å. At a charge of +1, it has 6 O at 2.23 to 2.44 Å, where Ti had 6 O at 1.82 to 2.29 Å, and lies 0.3 Å off the site, and one O atom has moved 1.1 Å away from the defect's site, and two O have formed a bond of 1.50 Å.", "The following capture's numbers are only for information, and aren't settled, since one of its two states is never stable. At a charge of 0 the defect can capture an electron from the conduction-band bottom, which frees 2.90 eV. The atoms then move, by 2.4 amu^½ Å in mass-weighted distance, and give 1.09 eV to phonons, so the emission peaks at 1.81 eV. Of that relaxation, 0.34 eV is the correction for the cell's size, mostly for the ions' polarisation beyond it. The motion and its forces are only those within the cell. By the forces that set off that motion, the phonons' mean energy is 56 meV, and so the Huang–Rhys factor is 20. That makes the band 0.58 eV wide at half its height in the cold, and 0.65 eV at 300 K. The two states' parabolas cross 0.75 eV up, which is the classical barrier to capture without light. Any error in HSE06's gap passes into these energies. This capture is at the level (0/−1), 0.41 eV above the valence-band top and 2.90 eV below the conduction-band bottom. That isn't among the levels above, since the state at a charge of 0 misses being stable by 0.12 eV where it comes nearest. In that state the hole traps itself. 55% of its orbital is on one O, with 28% in all on two more O nearby. The first O's 2 bonds to Ti, of 1.96 to 2.02 Å, lengthen by between 0.08 and 0.13 Å, and its 4 bonds to Ba, of 2.74 to 2.97 Å, change by between −0.01 and +0.04 Å. Farther out, one O at 2.67 Å moves most, by 0.33 Å inwards.", "Where La has a partly filled d or f shell, its levels are less sure, since r²SCAN misplaces such a shell.", "With the Fermi level at the valence-band top, the formation energy is 2.73 eV at a charge of 0. By these runs that charge is never stable.", "O₂ is taken as no richer than at 1000 K and 1 bar, and all else is at 0 K. With the Fermi level less than 0.16 eV below the conduction-band bottom its energy is below zero, so it would form until it had pushed the Fermi level back.", "The level (+1/−1) lies inside r²SCAN's own valence band, and would leave the gap if it moved with that edge to HSE06's. In such a compound of Ti, HSE06's gap may be too wide as well as too narrow, and the levels' depths err with it. The edges' error also passes into the formation energies of charged states, and of those with a shallow or localised carrier.", "The chemical potentials rest on energies at 0 K in r²SCAN, by our DFT code, of the elements, the host and any competing phases, each relaxed within its symmetry and searched for lower magnetic states in small cells. Those phases were picked from lists of known and predicted crystals by earlier calculations and learned potentials' estimates, so one may have been missed. Unmeasured cells that seem to be only the host with a little of the guest weren't counted."], "on HSE06": ["Our DFT code then relaxed the perfect cell and three of the defect's structures in HSE06, on the same lattice. The perfect cell's atoms moved by up to 0.03 Å, which gained 0.16 eV, and the defect's structures were given the same moves beforehand. The valence-band top and the gap of 3.35 eV are HSE06's by our DFT code for the crystal's own cell, whose atoms were relaxed likewise, but on a k-mesh and with its symmetry kept. That widened the gap by 0.04 eV.", "At each structure's end our DFT code searched for a lower electronic state, with the net spin free. The atoms were held in that search, so it can miss a state that is lower only once they have moved. For the states that count it found none more than 0.03 eV lower.", "With r²SCAN, VASP also relaxed the states that are stable or nearly so in a larger supercell, of 130 atoms whose images lie 12.6 Å apart, and corrected them likewise. That changed their energies by −0.03 eV at +1, −0.15 eV at 0 and −0.11 eV at −1. HSE06 wasn't run in that cell, and its energies at those charges are given the same changes. Any other charge takes the change of the nearest one that was repeated without a trapped carrier. Where its own hole is spread and not trapped, that state takes the change of the one without it.", "As the Fermi level rises through the gap, the defect's charge goes from +1 to −1. (+1/−1) lies 0.62 eV above the valence-band top and 2.73 eV below the conduction-band bottom. It takes more than one electron at once (negative U), and there the charge 0 lies 0.25 eV higher.", "Counting from the valence-band top, the study from r²SCAN's energies, in HSE06's gap of 3.31 eV on r²SCAN's structure, has (+1/−1) at 0.53 eV.", "At a charge of −1, it has 6 O at 2.24 to 2.38 Å, where Ti had 6 O at 1.77 to 2.34 Å.", "The defect's own relaxation in HSE06 gained 0.19 eV at +1, 0.08 eV at 0 and 0.07 eV at −1.", "The following capture's numbers are only for information, and aren't settled, since one of its two states isn't counted as stable. At a charge of 0 the defect can capture an electron from the conduction-band bottom, which frees 2.98 eV. The atoms then move, by 2.9 amu^½ Å in mass-weighted distance, and give 1.28 eV to phonons, so the emission peaks at 1.70 eV. Of that relaxation, 0.30 eV is the correction for the cell's size, mostly for the ions' polarisation beyond it. The motion and its forces are only those within the cell. By the forces that set off that motion, the phonons' mean energy is 56 meV, and so the Huang–Rhys factor is 23. That makes the band 0.63 eV wide at half its height in the cold, and 0.71 eV at 300 K. The two states' parabolas cross 0.56 eV up, which is the classical barrier to capture without light. Any error in HSE06's gap passes into these energies. This capture is at the level (0/−1), 0.36 eV above the valence-band top and 2.98 eV below the conduction-band bottom. That isn't among the levels above, since the state at a charge of 0 misses being stable by 0.25 eV where it comes nearest. In that state, with one unpaired electron and 63% of the atoms' spin on one O, it has 6 O at 2.23 to 2.37 Å, where Ti had 6 O at 1.77 to 2.34 Å.", "Where La has a partly filled d or f shell, its levels are less sure, since its starting structures and spins come from semilocal functionals, and a hybrid too can misplace such a shell.", "In such a compound of Ti, HSE06's gap may be too wide as well as too narrow, and the levels' depths err with it."], "on DD-RSH-CAM": ["Our DFT code then relaxed the perfect cell and three of the defect's structures in DD-RSH-CAM, on the same lattice. The perfect cell's atoms moved by up to 0.04 Å, which gained 0.24 eV, and the defect's structures were given the same moves beforehand. The valence-band top and the gap of 4.31 eV are DD-RSH-CAM's by our DFT code for the crystal's own cell, whose atoms were relaxed likewise, but on a k-mesh and with its symmetry kept. That widened the gap by 0.05 eV. DD-RSH-CAM's share of exact exchange falls from 100% at short range to 18% at long range, which is the inverse of the crystal's electronic permittivity, and is half way between at 0.3 Å. Where a band edge is made of d levels whose shell isn't full, DD-RSH-CAM's gap can be far too wide: by 1 to 3 eV in the monoxides from MnO to NiO (Liu et al., 2020, J. Phys.: Condens. Matter 32, 015502). In our tests it is 0.7 eV too wide in TiO₂, whose shell is empty, and in LiCoO₂, whose cobalt has no moment, it is 6.5 eV where HSE06 gives 4.2.", "At each structure's end our DFT code searched for a lower electronic state, with the net spin free. The atoms were held in that search, so it can miss a state that is lower only once they have moved. For the states that count it found none more than 0.03 eV lower.", "With r²SCAN, VASP also relaxed the states that are stable or nearly so in a larger supercell, of 130 atoms whose images lie 12.6 Å apart, and corrected them likewise. That changed their energies by −0.03 eV at +1, −0.15 eV at 0 and −0.11 eV at −1. DD-RSH-CAM wasn't run in that cell, and its energies at those charges are given the same changes. Any other charge takes the change of the nearest one that was repeated without a trapped carrier. Where its own hole is spread and not trapped, that state takes the change of the one without it.", "As the Fermi level rises through the gap, the defect's charge goes from +1 to −1. (+1/−1) lies 1.15 eV above the valence-band top and 3.17 eV below the conduction-band bottom. It takes more than one electron at once (negative U), and there the charge 0 lies 0.11 eV higher.", "Counting from the valence-band top, the study from r²SCAN's energies, in HSE06's gap of 3.3 eV, has (+1/−1) at 0.53 eV. That puts (+1/−1) 2.78 eV below HSE06's conduction-band bottom.", "At a charge of +1, it has 6 O at 2.26 to 2.45 Å, where Ti had 6 O at 1.76 to 2.35 Å, and one O atom has moved 1.0 Å away from the defect's site, and two O have formed a bond of 1.44 Å.", "The defect's own relaxation in DD-RSH-CAM gained 0.30 eV at +1, 0.17 eV at 0 and 0.12 eV at −1.", "The following capture's numbers are only for information, and aren't settled, since one of its two states isn't counted as stable. At a charge of 0 the defect can capture an electron from the conduction-band bottom, which frees 3.27 eV. The atoms then move, by 2.9 amu^½ Å in mass-weighted distance, and give 1.33 eV to phonons, so the emission peaks at 1.94 eV. Of that relaxation, 0.29 eV is the correction for the cell's size, mostly for the ions' polarisation beyond it. The motion and its forces are only those within the cell. By the forces that set off that motion, the phonons' mean energy is 56 meV, and so the Huang–Rhys factor is 24. That makes the band 0.64 eV wide at half its height in the cold, and 0.72 eV at 300 K. The two states' parabolas cross 0.70 eV up, which is the classical barrier to capture without light. Any error in DD-RSH-CAM's gap passes into these energies. This capture is at the level (0/−1), 1.04 eV above the valence-band top and 3.27 eV below the conduction-band bottom. That isn't among the levels above, since the state at a charge of 0 misses being stable by 0.11 eV where it comes nearest.", "Where La has a partly filled d or f shell, its levels are less sure, since its starting structures and spins come from semilocal functionals, and a hybrid too can misplace such a shell."]}, "run_times": ["HSE06 single point, with a search for lower states, in our DFT code, 2 runs (60 atoms): 113 to 219 s each on 8 vCPUs (AMD EPYC).", "HSE06 relaxation, with a search for lower states, in our DFT code, 4 runs (60 atoms): 163 to 897 s each on 8 vCPUs (AMD EPYC).", "HSE06 band edges of the host in our DFT code (5 atoms): 8 s on 16 vCPUs (AMD EPYC).", "HSE06 relaxation of the host's own cell in our DFT code (5 atoms): 14 s on 8 vCPUs (AMD EPYC).", "HSE06 band edges of the host in our DFT code (5 atoms): 40 s on 8 vCPUs (Intel Xeon).", "DD-RSH-CAM single point, with a search for lower states, in our DFT code, 2 runs (60 atoms): 124 to 339 s each on 8 vCPUs (AMD EPYC).", "DD-RSH-CAM relaxation, with a search for lower states, in our DFT code, 4 runs (60 atoms): 299 to 1,186 s each on 8 vCPUs (AMD EPYC, Intel Xeon).", "DD-RSH-CAM band edges of the host in our DFT code (5 atoms): 9 s on 16 vCPUs (AMD EPYC).", "DD-RSH-CAM relaxation of the host's own cell in our DFT code (5 atoms): 21 s on 8 vCPUs (AMD EPYC).", "DD-RSH-CAM band edges of the host in our DFT code (5 atoms): 21 s on 8 vCPUs (AMD EPYC).", "HSE06 single point of a reference in our DFT code, 2 runs (2 to 4 atoms): 37 to 67 s each on 8 vCPUs (AMD EPYC).", "r²SCAN single point, with a search for lower states, in our DFT code, 3 runs (60 atoms): 29 to 53 s each on 8 vCPUs (AMD EPYC).", "r²SCAN single point of a reference in our DFT code, 2 runs (2 to 4 atoms): 5 to 6 s each on 8 vCPUs (AMD EPYC)."]}